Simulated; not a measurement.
{"formula": "C14H8N2S2", "space_group": "P2_1/c", "property": "orbital make-up of the electronic states", "method": {"name": "r²SCAN+rVV10, with Löwdin's projections of the states", "program": "our DFT code", "known_error": "In our tests on 61 crystals, our DFT code and VASP agreed within 0.05 eV on a centre and 1 point on a share nine times in ten, but another choice of orbitals often changes a share by 10 to 60% of itself, and typically moves a centre by 0.1 eV, or by 0.3 for an early metal's d and 0.7 for a metal's p."}, "notes": ["Our DFT code projects the states on free atoms' orbitals, made orthogonal by Löwdin's method, and our own script averages over energy, so counts and shares are approximate.", "A shell's centre is the mean energy of the middle 80% of its filled states, over all its element's atoms, and its marks are the means around their 10% and 90% points. Its count includes its share of the bonds, so a formally empty shell has one too.", "Energies are from the valence-band top, and states are counted down to −12 eV. A shell may have gaps between its marks, so its centre is a mean and needn't be a level. Weight in a distant band can pull a mark far out, and the centre too.", "The shares of the highest filled and the lowest empty state are means over any states that are degenerate with them. Those within 0.3 eV can differ, since a flatter band nearby can outweigh that state.", "The rest of the states lies in shells that aren't named, such as most elements' outer s, or in no orbital, as between the atoms.", "The remaining notes are on the crystal's structure and ground state.", "In a crystal of molecules, the gap in r²SCAN+rVV10 was typically 35 to 45% narrower than by G₀W₀ in our tests."], "caution": "Some of these results are doubtful; see the notes after them.", "values": {"filled_shells": {"C 2p": {"electrons_per_atom": 2.8, "centre_eV": -5.07, "lower_mark_eV": -9.7, "upper_mark_eV": -1.1}, "H 1s": {"electrons_per_atom": 0.7, "centre_eV": -6.01, "lower_mark_eV": -10.0, "upper_mark_eV": -3.4}, "N 2p": {"electrons_per_atom": 3.5, "centre_eV": -3.93, "lower_mark_eV": -8.9, "upper_mark_eV": -1.2}, "S 3p": {"electrons_per_atom": 3.8, "centre_eV": -3.58, "lower_mark_eV": -7.5, "upper_mark_eV": -0.8}}, "shares_within_0.3_eV_of_the_valence_band_top_percent": {"C 2p": 80, "S 3p": 10, "N 2p": 9, "the rest": 1}, "shares_within_0.3_eV_of_the_conduction_band_bottom_percent": {"C 2p": 55, "N 2p": 26, "S 3p": 15, "the rest": 3}, "shares_of_the_highest_filled_state_percent": {"C 2p": 82, "N 2p": 10, "S 3p": 8, "the rest": 1}, "shares_of_the_lowest_empty_state_percent": {"C 2p": 57, "N 2p": 27, "S 3p": 12, "the rest": 3}}, "structure": {"cell": {"a": 8.757, "b": 5.952, "c": 11.359, "beta": 110.7}, "sites": [["C", "4e", 0.0506, 0.0952, 0.0274], ["C", "4e", 0.1992, 0.1049, 0.6647], ["C", "4e", 0.2124, 0.1158, 0.544], ["C", "4e", 0.2789, 0.5612, 0.2508], ["C", "4e", 0.3063, 0.5438, 0.0097], ["C", "4e", 0.3717, 0.7172, 0.2148], ["C", "4e", 0.3848, 0.7089, 0.0953], ["H", "4e", 0.2678, 0.5671, 0.3427], ["H", "4e", 0.315, 0.5346, 0.9171], ["H", "4e", 0.4359, 0.6519, 0.7798], ["H", "4e", 0.4588, 0.6664, 0.5707], ["N", "4e", 0.128, 0.212, 0.969], ["S", "4e", 0.0748, 0.1801, 0.1801]], "relaxed_in": "r²SCAN+rVV10", "starting_structure": "a measured one from the Crystallography Open Database"}, "ground_state": {"method": "r²SCAN+rVV10", "program": "our DFT code", "energy_above_hull_meV_per_atom": 213, "magnetic_order": "none"}, "notes_on_the_results": {"notes": ["What a shell has below the lowest energy that is counted, as in the 2s bands of N, O and F, is left out, so its count can be short. That limit may run through a band here, so the marks and centres of H 1s may depend on it."]}, "run_times": {"this_property": ["Our DFT code, r²SCAN+rVV10 single point with density of states (52 atoms, 45 k-points, 420-point k-mesh for the density of states): 52 s on 16 vCPUs (AMD EPYC)."]}}